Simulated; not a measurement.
{"formula": "P2O5", "space_group": "Fdd2", "property": "surface energy and band edges", "of": {"face": "(0 1 0)", "termination": "half a plane of O, with O at 0.92 Å and P at 1.23 Å beneath it as cut"}, "method": {"name": "r²SCAN on a slab, with HSE06 for the band edges that are marked so", "program": "dft", "known_error": "In our tests on ten faces, ionisation energies were on average 0.4 eV off in HSE06 and 0.8 in r²SCAN, and up to 1.1 and 1.7 too low (MgO), and seven faces' affinities 0.3 and 0.4 eV off on average, and up to 0.9 and 1.2; the surface energy is untested."}, "notes": ["The cut parts groups that share a corner in the crystal, and leaves the bridging O on only one of them. Such a face may bond again in a way that wasn't found, and lie much lower.", "The band edges are the crystal's own, and leave out the face's states in the gap.", "The cut leaves half of one plane on each side, and a face that ends in a whole plane can have very different values.", "The cut breaks 4.6 P–O (1.59 Å) bonds per nm², for the two new faces together.", "The slab is bare and stoichiometric. A learned potential (PET-OMat) chose its cut and starting positions, from which r²SCAN relaxed it, with its middle held. A reconstruction may have been missed.", "The remaining notes are on the crystal's structure and ground state.", "A real form can lie above another if it is made at high pressure or temperature. DFT can also misrank two forms, as r²SCAN puts rutile above anatase, and hcp Co above bcc.", "The gap in r²SCAN is typically 20 to 30% too narrow, by our tests."], "caution": "Some of these results are doubtful; see the notes after them.", "values": {"surface_energy_J_per_m2": 0.89, "ionisation_energy_eV": 10.37, "electron_affinity_eV": 3.96, "ionisation_energy_hse06_eV": 11.28, "electron_affinity_hse06_eV": 3.65, "gap_at_face_eV": 4.58, "filled_surface_states_above_valence_top_eV": 0.26, "empty_surface_states_below_conduction_bottom_eV": 1.57, "tensile_surface_stress_averaged_over_directions_N_per_m": 3.2, "outer_atoms_move_out_from_slab_middle_A": {"O": 0.11}}, "structure": {"cell": {"a": 8.137, "b": 16.367, "c": 5.32}, "sites": [["P", "16b", 0.0802, 0.0753, 0], ["O", "8a", 0, 0, 0.1431], ["O", "16b", 0.0709, 0.3637, 0.4746], ["O", "16b", 0.0842, 0.3062, 0.0188]], "relaxed_in": "r²SCAN", "starting_structure": "a measured one from the Crystallography Open Database", "slab": {"atoms": 84, "thickness_A": 24.5, "surface_cell": {"a": 5.32, "b": 8.14, "gamma": 90.0}}}, "ground_state": {"method": "r²SCAN", "program": "dft", "energy_above_hull_meV_per_atom": 7, "magnetic_order": "none"}, "notes_on_the_results": {"notes": ["Relaxing moves O atoms by up to 2.6 Å, so the values are of a face that has rearranged, and may no longer end as it was cut.", "The gap is wider than any in our tests, so the band edges may be off by more than in those.", "Another cut of this face gives 1.05 J/m².", "The remaining notes are on the crystal's structure and ground state.", "The crystal lies 7 meV per atom above another structure of this formula, a measured one (COD 2003536) in space group Pnma, whose strongest bonds, judged by their lengths, form layers."]}, "run_times": {"this_property": ["The learned potential PET-OMat, first guess at the structure, which DFT may not use (14 atoms): 12 s on 4 vCPUs (AMD EPYC).", "The learned potential PET-OMat, screening and relaxations of candidate slabs, 5 runs (at most 128 atoms): from 1.8 min (1 face) to 14 min (14 faces) on 16 vCPUs, summing to 24 min.", "r²SCAN single point, 18 runs: from 14 s (56 atoms, 6 k-points, cell with vacuum) to 7.3 min (112 atoms, 42 k-points, cell with vacuum) on 16 vCPUs, summing to 26 min.", "r²SCAN single point, 9 runs: from 10 s (14 atoms, 75 k-points) to 33 s (42 atoms, 6 k-points, cell with vacuum) on 4 vCPUs (AMD EPYC), summing to 3.1 min.", "r²SCAN relaxation in a fixed cell, 8 runs (cell with vacuum): from 25 s (28 atoms, 16 k-points, 10 steps) to 72 s (112 atoms, 4 k-points, 9 steps) on 16 vCPUs, summing to 6.7 min.", "r²SCAN single point with band energies, 4 runs (cell with vacuum): from 56 s (70 atoms, 12 k-points, bands at 18 k-points) to 2.2 min (112 atoms, 6 k-points, bands at 17 k-points) on 16 vCPUs (AMD EPYC), summing to 5.5 min.", "r²SCAN single point with band energies, 2 runs (14 atoms, bands at 1 k-point): 9 s (32 k-points) and 10 s (63 k-points) on 4 vCPUs (AMD EPYC).", "HSE06 single point with band energies (14 atoms, 32 k-points, bands at 1 k-point): 17 s on 16 vCPUs (AMD EPYC).", "HSE06 single point, 4 runs (cell with vacuum): from 93 s (28 atoms, 9 k-points) to 22 min (70 atoms, 4 k-points) on 16 vCPUs (AMD EPYC), summing to 41 min.", "Together these used 28 vCPU-hours.", "These runs were for 6 cuts of its faces together."]}}